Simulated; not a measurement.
{"formula": "TmCrO4", "space_group": "I4_122", "property": "orbital make-up of the electronic states", "method": {"name": "r²SCAN+U (U = 1 eV on Cr), with Löwdin's projections of the states", "program": "our DFT code", "known_error": "In our tests on eleven compounds of Cr to Ni, VASP's U, which acts on other orbitals than our DFT code's, gave the d states 1 to 9 points more of the valence edge, in one made the lowest empty state another band's, and moved the d states' centre up by up to 0.4 eV and the anion's p down by up to 0.6 in the five where those were compared, while another choice of orbitals often changes a share by 10 to 60% of itself."}, "notes": ["Our DFT code projects the states on free atoms' orbitals, made orthogonal by Löwdin's method, and our own script averages over energy, so counts and shares are approximate.", "A shell's centre is the mean energy of the middle 80% of its filled states, over all its element's atoms, and its marks are the means around their 10% and 90% points. Its count includes its share of the bonds, so a formally empty shell has one too.", "What a shell has below the lowest energy that is counted, as in the 2s bands of N, O and F, is left out, so its count can be short.", "Energies are from the valence-band top, and states are counted down to −12 eV. A shell may have gaps between its marks, so its centre is a mean and needn't be a level. Weight in a distant band can pull a mark far out, and the centre too.", "The U lowers the filled states of the shell that it acts on and raises the empty ones, so these figures depend on its size.", "The shares of the highest filled and the lowest empty state are means over any states that are degenerate with them. Those within 0.3 eV can differ, since a flatter band nearby can outweigh that state.", "The rest of the states lies in shells that aren't named, such as most elements' outer s, or in no orbital, as between the atoms. Most metals' empty p shells aren't projected on, so their neighbours' counts and shares take in part of that weight.", "The d shell of Tm is wide enough to take in part of the neighbours' states, so its weight in the filled states can be too high.", "The remaining notes are on the crystal's structure and ground state.", "Tm is calculated as trivalent, with its 4f electrons held in the core, so their moment and levels are left out. Its PAW file is pslibrary's, regenerated with an added f projector that was set by agreement with VASP.", "Tm's empty 4f level may really lie below the conduction band, and narrow the gap.", "r²SCAN+U can choose the wrong magnetic order, or give one to a crystal that really has none.", "With a U, an order of the d orbitals can distort a crystal far more than it really does."], "caution": "The crystal's structure or ground state is in some doubt; see the notes after the results.", "structure": {"cell": {"a": 7.012, "c": 6.173}, "sites": [["Tm", "4a", 0, 0, 0], ["Cr", "4b", 0, 0, 0.5], ["O", "16g", 0.0047, 0.1848, 0.3237]], "relaxed_in": "r²SCAN+U (U = 1 eV on Cr)", "starting_structure": "a measured one from the Crystallography Open Database"}, "values": {"filled_shells": {"Tm 5d": {"electrons_per_atom": 1.1, "centre_eV": -4.72, "lower_mark_eV": -6.1, "upper_mark_eV": -2.8}, "Cr 3d": {"electrons_per_atom": 3.9, "centre_eV": -4.97, "lower_mark_eV": -6.2, "upper_mark_eV": -1.2}, "O 2p": {"electrons_per_atom": 4.8, "centre_eV": -4.1, "lower_mark_eV": -6.0, "upper_mark_eV": -2.4}}, "shares_within_0.3_eV_of_the_valence_band_top_percent": {"Cr 3d": 48, "O 2p": 44, "Tm 5d": 3, "the rest": 5}, "shares_within_0.3_eV_of_the_conduction_band_bottom_percent": {"Cr 3d": 55, "O 2p": 36, "Tm 5d": 5, "the rest": 4}, "shares_of_the_highest_filled_state_percent": {"O 2p": 49, "Cr 3d": 45, "Tm 5d": 2, "the rest": 4}, "shares_of_the_lowest_empty_state_percent": {"Cr 3d": 57, "O 2p": 32, "Tm 5d": 8, "the rest": 3}, "other_spins_edge_below_the_valence_band_top_eV": 2.07, "other_spins_edge_above_the_conduction_band_bottom_eV": 0.66, "top_and_bottom_have_opposite_spins": false}, "ground_state": {"method": "r²SCAN+U", "program": "our DFT code", "energy_above_hull_meV_per_atom": 0, "magnetic_order_without_4f_moments": "ferromagnetic"}, "notes_on_the_results": {"notes": ["The remaining notes are on the crystal's structure and ground state.", "The crystal's structure is within 0.1 Å of space group I4_1/amd.", "The crystal's relaxation began in space group I4_1/amd with 12 atoms in the primitive cell, and didn't keep that symmetry.", "Learned potentials relaxed some other structures of this formula and put them higher, and DFT didn't calculate them, so one may still be lower.", "The electrons with a U may settle in several states, and this is the lowest that a search found in this cell.", "In our tests on oxides of tetravalent or pentavalent Cr, so narrow a gap in r²SCAN with a U was typically a quarter of HSE06's. So it may be several times too narrow, though the only one that we could set against measurement was too wide."]}, "run_times": {"this_property": ["Our DFT code, r²SCAN+U single point with density of states (12 atoms, 7×7×7 k-mesh, 12×12×12 k-mesh for the density of states, spin-polarised): 49 s on 16 vCPUs (AMD EPYC)."]}}